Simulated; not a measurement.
{"formula": "CaBiGa2O6", "space_group": "R3", "property": "band gap", "method": {"name": "HSE06, without phonons or spin–orbit coupling, but for the values that name the coupling", "program": "dft", "known_error": "We have no test on such magnets, and in our tests on 44 magnetic insulators of 3d metals HSE06 missed the measured gap by 0.7 eV on average."}, "notes": ["Whether the gap is direct is judged in the zone of the magnetic cell, which is twice as large as the crystal's primitive cell and folds its bands.", "That is with the moments along c, and is only an estimate, since a magnet's band edges may be other states in the two methods.", "The remaining notes are on the crystal's structure and ground state.", "r²SCAN can choose the wrong magnetic order, or give one to a crystal that really has none."], "caution": "The crystal's structure or ground state is in some doubt; see the notes after the results.", "structure": {"cell": {"a": 5.423, "c": 13.622}, "sites": [["Ca", "3a", 0, 0, 0], ["Bi", "3a", 0, 0, 0.4869], ["Ga", "3a", 0, 0, 0.2669], ["Ga", "3a", 0, 0, 0.7661], ["O", "9b", 0.0076, 0.4095, 0.5276], ["O", "9b", 0.019, 0.5914, 0.0328]], "relaxed_in": "r²SCAN", "starting_structure": "a calculated one from the Alexandria database"}, "values": {"band_gap_eV": 1.04, "gap_type": "indirect", "least_direct_gap_eV": 1.39, "band_gap_with_spin_orbit_eV": 1.03, "sizes_of_the_largest_moments_within_atomic_spheres_μB": {"O": 0.2, "Bi": 0.11}}, "ground_state": {"method": "r²SCAN", "program": "dft", "energy_above_hull_meV_per_atom": 77, "band_gap_eV": 0.34, "band_gap_with_spin_orbit_eV": 0.33, "magnetic_order": "antiferromagnetic"}, "notes_on_the_results": {"notes": ["The gap with spin–orbit coupling is HSE06's, less the 0.01 eV that the coupling takes from the gap in r²SCAN on this structure.", "The coupling changes the ground state's gap by at most a third, and on average narrows its direct gaps by under a third of the least one, so the bands are taken not to be inverted by it.", "The remaining notes are on the crystal's structure and ground state.", "By the formula's charges, its Bi has a partly filled s shell, so in the real crystal those ions may split into two valences, and have no moments. In our tests the lowest forms of BaBiO₃, SrBiO₃ and BiO₂ had two Bi sites and no moments."]}, "run_times": {"this_property": ["HSE06 single point with band energies (20 atoms, 32 k-points, bands at 5 k-points, spin-polarised): 81 s on 16 vCPUs (Intel Xeon)."]}}